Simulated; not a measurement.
{"formula": "Y4PtAsSe2", "space_group": "P2/m", "property": "plasma frequency and Fermi velocity", "method": {"name": "r²SCAN", "program": "The DFT code and BoltzTraP2 26.3.1", "known_error": "In our tests on 28 metals, its plasma frequencies missed the measured ones by 13% in the median and were mostly too high, most of all in the magnets Fe and FeSn, at 1.7 and 2.6 times the measured."}, "notes": ["BoltzTraP2 interpolated the bands from 2194 irreducible k-points. The sums over the Fermi surface are at 300 K, without spin–orbit coupling. The plasma frequency is Drude's, unscreened. All electrons are taken to have one mean free path λ, which isn't calculated. Correlations that make electrons heavier are left out."], "values": {"plasma_frequency_eV": 2.68, "rms_fermi_velocity_1e5_m_per_s": 3.34, "resistivity_times_mean_free_path_1e-16_ohm_m2": 24.4, "lowest_plasma_frequency_eV": 2.26, "highest_plasma_frequency_eV": 2.92, "resistivity_times_mean_free_path_along_best_axis_1e-16_ohm_m2": 20.6, "resistivity_times_mean_free_path_along_worst_axis_1e-16_ohm_m2": 33.3}, "structure": {"cell": {"a": 7.092, "b": 4.061, "c": 7.216, "beta": 109.24}, "sites": [["Y", "2m", 0.2515, 0, 0.7612], ["Y", "2n", 0.237, 0.5, 0.2327], ["Pt", "1a", 0, 0, 0], ["As", "1e", 0.5, 0.5, 0], ["Se", "1f", 0, 0.5, 0.5], ["Se", "1g", 0.5, 0, 0.5]], "relaxed_in": "r²SCAN", "starting_structure": "a calculated one from the Alexandria database"}, "ground_state": {"method": "r²SCAN", "program": "dft", "energy_above_hull_meV_per_atom": 60, "magnetic_order": "none"}, "notes_on_the_results": {"notes": ["The plasma frequency is 2.92 eV at 5° from [101], 2.83 along b and 2.26 at 4° from [10−1], with a root mean square of 2.68. On their own k-mesh, these sums have 0.61 states per eV and atom at the Fermi level.", "The resistivity times λ is 20.6 × 10⁻¹⁶ Ω m² at 4° from [101], 22.6 along b and 33.3 at 3° from [10−1], with a harmonic mean of 24.4."]}, "run_times": {"this_property": ["r²SCAN single point with band energies, 7 runs (8 atoms, 240 k-points): from 8 s (bands at 113 k-points) to 39 s (bands at 2,194 k-points) on 16 vCPUs, summing to 1.9 min.", "BoltzTraP2, band interpolation and Boltzmann transport, 4 runs (8 atoms, 3 bands): from 3 s (113 irreducible k-points) to 20 s (2,194 irreducible k-points) on 4 vCPUs (AMD EPYC), summing to 30 s.", "Together these used 32 vCPU-minutes."]}}